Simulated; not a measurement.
{"formula": "PtSe2", "space_group": "P-3m1", "property": "core-level binding energy in X-ray photoemission", "of": {"line": "Pt 4f7/2"}, "method": {"name": "HSE06 without the valence electrons' spin–orbit coupling, with a core electron lifted to the Fermi level on one atom in a supercell of 36 atoms, and the valence electrons relaxed (ΔSCF)", "program": "dft", "known_error": "In our tests without moments, this calculation in HSE06 put 15 measured lines of elements past Ti too low by 0.4 to 2.8 eV, so only differences between one element's crystals should be set against measurements."}, "notes": ["The energies are the calculation's own, with no measured line to set their scale. In the supercell, the DFT code's search for a lower state of the electrons was off. Satellites, vibrations and surfaces are left out."], "caution": "The crystal's structure or ground state is in some doubt; see the notes after the results.", "structure": {"cell": {"a": 3.729, "c": 5.27}, "sites": [["Pt", "1a", 0, 0, 0], ["Se", "2d", "1/3", "2/3", 0.2465]], "relaxed_in": "r²SCAN+rVV10", "starting_structure": "a calculated one from the Open Quantum Materials Database"}, "values": {"binding_energy_from_the_fermi_level_eV": 72.07, "counted_from": "the Fermi level"}, "ground_state": {"method": "r²SCAN+rVV10", "program": "dft", "energy_above_hull_meV_per_atom": 0, "magnetic_order": "none"}, "notes_on_the_results": {"notes": ["The same calculation in plain r²SCAN gives 72.87 eV. Part of that difference is the core's own, and alike in all of the element's crystals.", "The remaining notes are on the crystal's structure and ground state.", "The crystal's relaxation moved far from the starting structure.", "The crystal's relaxation began in space group C2/m with 3 atoms in the primitive cell, and ended within 0.03 Å of the higher symmetry of space group P-3m1."]}, "run_times": {"this_property": ["HSE06 single point (3 atoms, 432 k-points): 22 s on 16 vCPUs (AMD EPYC).", "HSE06 ΔSCF core-level binding energy from a ground state and a spin-polarised core-hole run (36 atoms, 36 k-points): 76 min on 32 vCPUs (Intel Xeon).", "r²SCAN+rVV10 single point (3 atoms, 432 k-points): 11 s on 4 vCPUs (AMD EPYC).", "r²SCAN single point (3 atoms, 432 k-points): 11 s on 4 vCPUs (AMD EPYC).", "r²SCAN ΔSCF core-level binding energy from a ground state and a spin-polarised core-hole run (36 atoms, 36 k-points): 2.5 min on 16 vCPUs (AMD EPYC).", "Together these used 41 vCPU-hours."]}}